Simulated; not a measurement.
{"formula": "Y5Zn", "space_group": "P4/mmm", "property": "magnetic moments under pressure", "method": {"name": "r²SCAN, from cells of slightly less and more volume with the shape and atoms relaxed, at 0 K", "program": "dft", "known_error": "In our tests of r²SCAN on three strongly magnetic metals, the net moment's fall with pressure was within 12% of the measured one in two of them, but three times too small in YFe₂, and in 29 crystals whose d ln m/d ln V was 1 or more, another meta-GGA found no magnetic order in half, and typically differed by a factor of two in the rest."}, "notes": ["The remaining notes are on the crystal's structure and ground state.", "r²SCAN can give a metal moments that are too large, or that the real one lacks, and can choose the wrong order."], "structure": {"cell": {"a": 3.643, "c": 13.527}, "sites": [["Y", "1a", 0, 0, 0], ["Y", "2g", 0, 0, 0.3705], ["Y", "2h", 0.5, 0.5, 0.1869], ["Zn", "1d", 0.5, 0.5, 0.5]], "relaxed_in": "r²SCAN", "starting_structure": "a calculated one from the Alexandria database"}, "values": {"log_moment_slope_with_log_volume": 0.55, "hydrostatic_bulk_modulus_GPa": 44.5}, "ground_state": {"method": "r²SCAN", "program": "dft", "energy_above_hull_meV_per_atom": 51, "magnetic_order": "antiferromagnetic"}, "notes_on_the_results": {"notes": ["With 2% less and more volume (steps of 0.02 in ln V), and the shape and atoms relaxed, in the same magnetic order, the pressure changes by +0.92 and −0.86 GPa, which is a bulk modulus of 44.5 GPa. Each 1% of volume changes a by 0.33% and c by 0.33%.", "The integral of the spin density's size, which is 0.60 μB per atom, changes by −1.24% when squeezed and by +0.96% when stretched, so d ln m/d ln V is 0.55."]}, "run_times": {"this_property": ["r²SCAN relaxation in a fixed cell, 5 runs (12 atoms, 242 k-points, spin-polarised): from 22 s (1 step) to 30 s (3 steps) on 16 vCPUs (AMD EPYC), summing to 2.1 min."]}}